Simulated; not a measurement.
{"material": "amorphous SiO₂/largely crystalline HfO₂ with an oxide layer of 50% V and 50% Zr", "family": "dipole layers between amorphous silica and largely crystalline hafnia", "design": {"dopant": "V", "codopant": "Zr", "share": 50}, "added_cations_1e14_per_cm2": {"V": 3.63, "Zr": 3.63}, "method": "Learned potentials made this structure. NEP89 quenched the two films, and PET-MAD relaxed them, and then, with every mass set to 25 u, melted the middle of the stack at 5000 K, held it at 3200 K for 4.5 ps, cooled it to 1400 K in 9 ps and then to 100 K, and relaxed it. r²SCAN at 500 eV (PAW, Γ point, dipole correction) then relaxed it for up to 12 steps, towards 0.12 eV/Å. Atoms tagged 0 stayed where the potentials put them, and those tagged 2 moved as one body. The undoped stacks' and crystalline oxides' values were calculated beforehand in the DFT code, with the same PAW files. A threshold shift is the vacuum step of a blank, which is the same stack with a layer of HfO₂, less this stack's.", "check_against_measurements": "This method missed its check: for six elements, differences between mean shifts were 0.32 V off, where 0.25 was allowed and predicting no change gives 0.44. That supports a large change's direction, and not its size. The other quantities are unchecked. No measured shift was compared for V. No measured shift was compared for Zr.", "limits": "There is no silicon channel, gate metal or fixed charge, and the layer was put at the interface by hand. The potentials have no explicit long-range electrostatics. PET-MAD's energies favour large dipoles more than r²SCAN's do, so it probably exaggerates differences between layers. The slab's free faces can set its gap. The melt's height is fixed by an assumed volume for each oxide, which the added thickness mostly repeats.", "note": "This is one small glass. Its step scatters from glass to glass by 0.6 to 1.2 V, depending on the layer, so only the mean of many is a prediction. A state's shares are as the DFT code divides it among the atoms, and another division would give other shares.", "zero_of_the_shifts": "The blank only adds HfO₂ to HfO₂, which should shift nothing, yet its vacuum step lies 0.26 ± 0.05 V from that of the stack with no layer, for an unknown cause. So the zero of these shifts is unsure by about that much, and those from the blank were mostly more negative than the measured ones. This layer's mean shift is negative from the blank and positive from the stack with no layer, so the calculation doesn't show which way it moves a threshold.", "threshold_shift_of_all_cells_V": {"mean": -0.211, "standard_error": 0.069, "cells": 127, "mean_from_the_stack_with_no_layer": 0.052}, "r2SCAN": {"vacuum_step_hafnia_less_silica_eV": -1.595, "slab_gap_eV": 2.699, "highest_filled_state_shares": {"Si": 0.01, "O": 0.96, "Hf": 0.02, "Zr": 0.01, "V": 0.0}, "lowest_empty_state_shares": {"Si": 0.0, "O": 0.25, "Hf": 0.02, "Zr": 0.01, "V": 0.72}, "threshold_shift_V": -0.188, "largest_force_left_eV_per_angstrom": 0.104, "dopants": {"V": {"effective_coordination_number": 3.68, "oxygen_bond_angstrom": 1.716, "share_of_its_oxygens_on_Si": 0.19, "share_of_its_oxygens_on_Hf": 0.5}, "Zr": {"effective_coordination_number": 4.47, "oxygen_bond_angstrom": 2.026, "share_of_its_oxygens_on_Si": 0.31, "share_of_its_oxygens_on_Hf": 0.31}}, "Si_O_Si_bridges": 44, "oxygens_on_one_Si": 8, "O_O_bonds": 0}, "structure_from_the_learned_potentials": {"cell_angstrom": [10.5, 10.5, 30.0], "elements": "Si Si Si O O Si O Si O O O O O Si O Si O Si O O O Si O O Si O O O O O Si Si Si O Si Si O Si O O O O Si O Si O O O O O Si Si O O O Si Si O O O Si O O Si O O O O O O O O O O Hf O Hf Hf Hf O O Hf O O O O O O Hf Hf O Hf Hf O O Hf Hf O O Hf Hf Hf O O O Hf O Hf O Hf Hf O O O O O Hf O O Hf O O O O O O O O O O Hf O O O O O Hf O O Hf O O O Hf O O Zr Zr O O O V Zr V O O O O O O O O O O V O O Zr O V", "tags": "01111111100001010101110111110010001100111110011111000000000100001001011121112222112112211221212212122121211122121112112211112121121122212122222111111111111111111111111111", "positions_angstrom": [[6.223, 4.49, 6.738], [6.216, 4.166, 9.856], [8.581, 2.481, 10.684], [4.366, 3.59, 12.888], [9.248, 6.832, 13.081], [1.682, 5.783, 10.762], [0.909, 5.119, 9.489], [0.11, 6.027, 13.546], [0.847, 5.772, 12.129], [4.187, 0.811, 6.087], [7.568, 8.087, 6.189], [6.368, 3.982, 8.266], [7.666, 4.291, 5.99], [5.098, 7.62, 12.916], [9.73, 7.758, 7.67], [3.711, 3.572, 11.42], [4.166, 2.169, 8.281], [7.823, 0.26, 12.432], [9.373, 4.705, 7.924], [8.732, 1.565, 12.018], [3.449, 0.646, 13.092], [3.072, 0.794, 11.501], [4.89, 8.663, 6.542], [0.911, 6.964, 14.637], [9.046, 7.977, 11.955], [6.15, 5.733, 10.111], [7.989, 7.496, 10.826], [7.015, 10.45, 11.03], [3.679, 10.112, 8.381], [10.27, 10.38, 7.397], [7.479, 0.16, 9.469], [9.988, 9.17, 8.411], [6.169, 7.696, 6.998], [6.127, 0.39, 8.562], [6.504, 7.287, 10.185], [4.365, 4.681, 14.098], [9.416, 6.224, 5.64], [9.2, 7.764, 6.135], [9.912, 3.295, 10.331], [3.022, 4.955, 11.039], [2.089, 10.045, 11.157], [10.452, 8.391, 11.274], [1.358, 8.71, 10.546], [8.571, 9.499, 9.088], [10.389, 3.931, 8.937], [5.455, 7.822, 11.323], [8.311, 1.542, 9.39], [7.397, 3.559, 10.776], [2.186, 7.326, 10.519], [8.603, 9.345, 12.723], [9.216, 4.729, 6.294], [3.746, 9.859, 6.76], [6.428, 7.874, 8.621], [5.076, 3.48, 6.132], [2.205, 9.547, 6.22], [0.645, 10.102, 6.064], [0.906, 2.618, 6.395], [0.977, 9.071, 9.031], [0.717, 1.18, 5.592], [4.907, 3.393, 10.364], [3.995, 2.358, 6.661], [5.842, 6.102, 6.699], [2.51, 2.918, 6.269], [4.596, 0.791, 9.043], [4.412, 0.673, 10.621], [0.59, 2.769, 8.015], [10.373, 3.712, 5.718], [2.619, 2.337, 11.31], [10.183, 8.895, 5.369], [6.146, 8.385, 13.849], [7.169, 0.484, 13.886], [4.793, 6.105, 13.407], [9.713, 4.656, 22.809], [8.008, 8.6, 20.765], [7.975, 4.81, 19.227], [0.994, 6.079, 20.955], [0.964, 0.521, 23.102], [6.212, 8.43, 24.199], [2.708, 3.183, 24.201], [6.212, 9.903, 22.809], [4.493, 6.047, 20.971], [9.613, 2.19, 20.458], [6.212, 1.931, 22.616], [0.921, 0.823, 20.921], [6.368, 8.702, 18.816], [4.46, 1.886, 24.574], [0.962, 1.891, 24.574], [4.289, 0.794, 20.723], [6.169, 2.194, 20.475], [9.712, 3.185, 24.201], [2.714, 9.906, 22.815], [9.74, 7.37, 20.505], [6.209, 3.182, 24.201], [4.328, 8.126, 17.574], [0.962, 7.139, 24.575], [9.715, 8.434, 24.203], [4.664, 9.9, 19.128], [2.713, 1.934, 22.616], [1.103, 9.924, 17.13], [4.462, 0.52, 23.1], [4.46, 5.768, 23.094], [8.005, 9.967, 19.177], [6.215, 7.18, 22.612], [4.49, 3.32, 20.735], [7.958, 1.887, 24.572], [0.841, 9.984, 19.295], [7.93, 10.428, 16.983], [2.656, 2.232, 20.426], [7.963, 7.137, 24.568], [0.962, 5.773, 23.098], [6.323, 7.496, 20.622], [0.958, 4.334, 24.627], [7.872, 3.36, 20.714], [9.173, 3.24, 18.599], [2.826, 3.683, 18.96], [4.461, 4.328, 24.622], [1.12, 4.924, 19.113], [0.903, 8.568, 20.791], [9.718, 1.936, 22.617], [2.713, 8.432, 24.201], [6.673, 7.738, 16.323], [6.104, 3.664, 18.73], [2.965, 9.584, 15.47], [8.042, 0.773, 20.925], [7.96, 4.329, 24.623], [7.967, 6.033, 20.97], [9.715, 9.906, 22.814], [9.267, 8.791, 15.317], [4.188, 0.387, 17.351], [6.211, 4.653, 22.809], [2.726, 7.574, 20.553], [10.24, 2.225, 15.873], [4.464, 7.135, 24.568], [2.711, 7.183, 22.614], [9.723, 7.185, 22.615], [2.096, 1.198, 18.663], [7.961, 5.768, 23.096], [5.616, 4.298, 15.105], [2.709, 4.656, 22.812], [7.962, 0.518, 23.101], [4.464, 9.576, 24.626], [7.961, 9.578, 24.626], [0.964, 9.582, 24.631], [4.414, 4.87, 19.307], [9.718, 5.887, 19.082], [10.421, 4.603, 14.25], [8.862, 1.811, 17.085], [7.418, 9.374, 15.141], [3.599, 8.336, 13.07], [4.598, 8.56, 20.722], [4.924, 5.483, 17.271], [2.844, 9.683, 13.817], [0.647, 8.73, 15.461], [6.314, 4.093, 16.706], [7.625, 5.044, 17.026], [2.939, 4.551, 14.823], [9.648, 0.823, 18.878], [9.708, 8.75, 18.914], [2.71, 9.21, 19.245], [0.926, 4.705, 17.159], [6.302, 0.753, 19.099], [1.144, 9.617, 13.709], [0.817, 3.348, 20.44], [6.321, 6.231, 19.062], [2.557, 0.637, 17.019], [7.026, 2.563, 16.529], [2.729, 6.227, 19.054], [1.177, 3.744, 15.539], [2.406, 1.91, 15.992], [5.643, 7.173, 17.497]]}, "structure_after_r2SCAN": {"cell_angstrom": [10.5, 10.5, 30.0], "elements": "Si Si Si O O Si O Si O O O O O Si O Si O Si O O O Si O O Si O O O O O Si Si Si O Si Si O Si O O O O Si O Si O O O O O Si Si O O O Si Si O O O Si O O Si O O O O O O O O O O Hf O Hf Hf Hf O O Hf O O O O O O Hf Hf O Hf Hf O O Hf Hf O O Hf Hf Hf O O O Hf O Hf O Hf Hf O O O O O Hf O O Hf O O O O O O O O O O Hf O O O O O Hf O O Hf O O O Hf O O Zr Zr O O O V Zr V O O O O O O O O O O V O O Zr O V", "tags": "01111111100001010101110111110010001100111110011111000000000100001001011121112222112112211221212212122121211122121112112211112121121122212122222111111111111111111111111111", "positions_angstrom": [[6.223, 4.49, 6.738], [6.234, 4.159, 9.855], [8.594, 2.48, 10.689], [4.145, 3.607, 12.822], [9.216, 6.779, 12.956], [1.691, 5.787, 10.703], [0.869, 5.153, 9.456], [0.049, 5.964, 13.444], [0.915, 5.706, 12.103], [4.187, 0.811, 6.087], [7.568, 8.087, 6.189], [6.368, 3.982, 8.266], [7.666, 4.291, 5.99], [4.91, 7.624, 12.817], [9.73, 7.758, 7.67], [3.665, 3.568, 11.296], [4.166, 2.169, 8.281], [7.795, 0.254, 12.414], [9.373, 4.705, 7.924], [8.721, 1.555, 12.021], [3.219, 0.744, 13.066], [2.994, 0.822, 11.44], [4.89, 8.663, 6.542], [0.813, 6.885, 14.569], [8.985, 7.976, 11.903], [6.1, 5.718, 10.124], [7.882, 7.521, 10.823], [6.994, 10.454, 11.012], [3.679, 10.112, 8.381], [10.27, 10.38, 7.397], [7.481, 0.163, 9.461], [9.988, 9.17, 8.411], [6.169, 7.696, 6.998], [6.127, 0.39, 8.562], [6.419, 7.279, 10.168], [4.075, 4.71, 14.011], [9.416, 6.224, 5.64], [9.2, 7.764, 6.135], [9.939, 3.274, 10.332], [3.058, 4.961, 10.822], [2.011, 10.053, 11.166], [10.389, 8.361, 11.207], [1.319, 8.703, 10.542], [8.571, 9.499, 9.088], [10.389, 3.931, 8.937], [5.297, 7.804, 11.233], [8.307, 1.548, 9.395], [7.442, 3.594, 10.761], [2.17, 7.338, 10.519], [8.569, 9.333, 12.698], [9.216, 4.729, 6.294], [3.746, 9.859, 6.76], [6.428, 7.874, 8.621], [5.076, 3.48, 6.132], [2.205, 9.547, 6.22], [0.645, 10.102, 6.064], [0.906, 2.618, 6.395], [0.977, 9.071, 9.031], [0.717, 1.18, 5.592], [4.963, 3.332, 10.386], [3.995, 2.358, 6.661], [5.842, 6.102, 6.699], [2.51, 2.918, 6.269], [4.596, 0.791, 9.043], [4.371, 0.641, 10.625], [0.59, 2.769, 8.015], [10.373, 3.712, 5.718], [2.564, 2.349, 11.118], [10.183, 8.895, 5.369], [6.036, 8.317, 13.71], [7.083, 0.449, 13.842], [4.472, 6.146, 13.328], [9.308, 4.655, 22.677], [7.621, 8.596, 20.643], [7.592, 4.799, 19.111], [0.598, 6.074, 20.824], [0.559, 0.52, 22.97], [5.808, 8.428, 24.067], [2.304, 3.182, 24.069], [5.808, 9.902, 22.677], [4.084, 6.043, 20.83], [9.219, 2.178, 20.333], [5.807, 1.93, 22.484], [0.526, 0.817, 20.794], [5.996, 8.684, 18.69], [4.056, 1.885, 24.442], [0.558, 1.89, 24.442], [3.9, 0.796, 20.597], [5.773, 2.191, 20.341], [9.307, 3.184, 24.069], [2.309, 9.905, 22.683], [9.352, 7.369, 20.377], [5.804, 3.18, 24.068], [3.94, 8.092, 17.506], [0.558, 7.138, 24.442], [9.311, 8.433, 24.071], [4.291, 9.885, 19.027], [2.308, 1.932, 22.484], [0.785, 9.907, 17.01], [4.057, 0.518, 22.968], [4.055, 5.767, 22.962], [7.628, 9.955, 19.052], [5.811, 7.178, 22.48], [4.098, 3.32, 20.6], [7.553, 1.885, 24.44], [0.46, 9.977, 19.174], [7.621, 10.388, 16.865], [2.258, 2.234, 20.306], [7.558, 7.135, 24.436], [0.557, 5.772, 22.966], [5.94, 7.488, 20.495], [0.554, 4.332, 24.495], [7.47, 3.356, 20.599], [8.783, 3.229, 18.483], [2.425, 3.673, 18.839], [4.056, 4.326, 24.49], [0.718, 4.91, 18.991], [0.514, 8.563, 20.668], [9.314, 1.934, 22.485], [2.308, 8.431, 24.069], [6.286, 7.751, 16.212], [5.712, 3.65, 18.596], [2.701, 9.599, 15.372], [7.655, 0.769, 20.793], [7.556, 4.328, 24.491], [7.571, 6.029, 20.841], [9.31, 9.905, 22.682], [9.053, 8.616, 15.278], [3.833, 0.384, 17.264], [5.807, 4.652, 22.677], [2.334, 7.562, 20.423], [9.924, 2.209, 15.791], [4.059, 7.133, 24.436], [2.306, 7.182, 22.482], [9.318, 7.184, 22.483], [1.709, 1.204, 18.543], [7.556, 5.767, 22.964], [5.342, 4.354, 15.005], [2.304, 4.654, 22.68], [7.557, 0.517, 22.969], [4.06, 9.575, 24.494], [7.556, 9.577, 24.494], [0.56, 9.58, 24.499], [4.004, 4.864, 19.167], [9.322, 5.883, 18.956], [10.217, 4.542, 14.098], [8.505, 1.804, 16.956], [7.233, 9.3, 15.06], [3.476, 8.457, 12.99], [4.214, 8.555, 20.607], [4.543, 5.478, 17.144], [2.606, 9.741, 13.719], [0.44, 8.641, 15.359], [5.97, 4.093, 16.609], [7.263, 5.065, 16.94], [2.663, 4.536, 14.749], [9.274, 0.818, 18.752], [9.33, 8.743, 18.796], [2.33, 9.206, 19.138], [0.552, 4.683, 17.038], [5.922, 0.738, 18.977], [0.904, 9.566, 13.61], [0.417, 3.34, 20.321], [5.927, 6.21, 18.943], [2.208, 0.622, 16.923], [6.67, 2.56, 16.414], [2.319, 6.22, 18.915], [0.894, 3.695, 15.45], [2.093, 1.873, 15.86], [5.268, 7.159, 17.385]]}, "run_times": ["melt and quench of 2 cells with the learned potential PET-MAD, 64 runs (170 atoms): 2,926 to 6,431 s each on 4 vCPUs (AMD EPYC, Intel Xeon).", "r²SCAN relaxation, 128 runs (170 atoms): 110 to 1,240 s each on 16 vCPUs (AMD EPYC, Intel Xeon).", "HSE06 single point, 3 runs (170 atoms): 637 to 2,384 s each on 16 vCPUs (AMD EPYC, Intel Xeon)."]}